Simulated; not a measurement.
{"formula": "C8H10O2", "space_group": "P2_1/c", "property": "orbital make-up of the electronic states", "method": {"name": "r²SCAN+rVV10, with Löwdin's projections of the states", "program": "our DFT code", "known_error": "In our tests on 61 crystals, our DFT code and VASP agreed within 0.05 eV on a centre and 1 point on a share nine times in ten, but another choice of orbitals often changes a share by 10 to 60% of itself, and typically moves a centre by 0.1 eV, or by 0.3 for an early metal's d and 0.7 for a metal's p."}, "notes": ["Our DFT code projects the states on free atoms' orbitals, made orthogonal by Löwdin's method, and our own script averages over energy, so counts and shares are approximate.", "A shell's centre is the mean energy of the middle 80% of its filled states, over all its element's atoms, and its marks are the means around their 10% and 90% points. Its count includes its share of the bonds, so a formally empty shell has one too.", "Energies are from the valence-band top, and states are counted down to −12 eV. A shell may have gaps between its marks, so its centre is a mean and needn't be a level. Weight in a distant band can pull a mark far out, and the centre too.", "The shares of the highest filled and the lowest empty state are means over any states that are degenerate with them. Those within 0.3 eV can differ, since a flatter band nearby can outweigh that state.", "The rest of the states lies in shells that aren't named, such as most elements' outer s, or in no orbital, as between the atoms.", "The remaining notes are on the crystal's structure and ground state.", "In a crystal of molecules, the gap in r²SCAN+rVV10 was typically 35 to 45% narrower than by G₀W₀ in our tests."], "caution": "Some of these results are doubtful; see the notes after them.", "values": {"filled_shells": {"C 2p": {"electrons_per_atom": 2.8, "centre_eV": -4.98, "lower_mark_eV": -8.9, "upper_mark_eV": -1.2}, "H 1s": {"electrons_per_atom": 0.7, "centre_eV": -5.64, "lower_mark_eV": -10.0, "upper_mark_eV": -2.1}, "O 2p": {"electrons_per_atom": 4.6, "centre_eV": -4.96, "lower_mark_eV": -9.3, "upper_mark_eV": -2.1}}, "shares_within_0.3_eV_of_the_valence_band_top_percent": {"C 2p": 78, "H 1s": 19, "O 2p": 1, "the rest": 1}, "shares_within_0.3_eV_of_the_conduction_band_bottom_percent": {"C 2p": 56, "O 2p": 28, "H 1s": 9, "the rest": 8}, "shares_of_the_highest_filled_state_percent": {"C 2p": 79, "H 1s": 18, "O 2p": 2, "the rest": 1}, "shares_of_the_lowest_empty_state_percent": {"C 2p": 59, "O 2p": 28, "H 1s": 6, "the rest": 7}}, "structure": {"cell": {"a": 14.832, "b": 4.24, "c": 10.421, "beta": 95.21}, "sites": [["C", "4e", 0.0813, 0.1389, 0.3805], ["C", "4e", 0.141, 0.2559, 0.2819], ["C", "4e", 0.2348, 0.1224, 0.2918], ["C", "4e", 0.2628, 0.565, 0.7003], ["C", "4e", 0.2961, 0.2246, 0.4067], ["C", "4e", 0.357, 0.6913, 0.7012], ["C", "4e", 0.3913, 0.1112, 0.4044], ["C", "4e", 0.4185, 0.5762, 0.8129], ["H", "4e", 0.0362, 0.6923, 0.0589], ["H", "4e", 0.105, 0.2081, 0.1877], ["H", "4e", 0.1433, -0.0132, 0.7919], ["H", "4e", 0.2155, 0.6302, 0.6186], ["H", "4e", 0.2682, 0.1453, 0.4954], ["H", "4e", 0.2949, 0.0163, 0.9133], ["H", "4e", 0.3556, 0.5493, 0.2004], ["H", "4e", 0.3854, 0.6312, 0.6103], ["H", "4e", 0.44, 0.1899, 0.482], ["H", "4e", 0.4887, 0.6502, 0.816], ["O", "4e", 0.0022, 0.2189, 0.8741], ["O", "4e", 0.1033, 0.5694, 0.9596]], "relaxed_in": "r²SCAN+rVV10", "starting_structure": "a measured one from the Crystallography Open Database"}, "ground_state": {"method": "r²SCAN+rVV10", "program": "our DFT code", "energy_above_hull_meV_per_atom": 163, "magnetic_order": "none"}, "notes_on_the_results": {"notes": ["What a shell has below the lowest energy that is counted, as in the 2s bands of N, O and F, is left out, so its count can be short. That limit may run through a band here, so the marks and centres of H 1s may depend on it.", "The remaining notes are on the crystal's structure and ground state.", "Its volume ends 7% smaller than in the measured structure from which it began. The calculation leaves out thermal and zero-point expansion."]}, "run_times": {"this_property": ["Our DFT code, r²SCAN+rVV10 single point with density of states (80 atoms, 54 k-points, 312-point k-mesh for the density of states): 2.8 min on 16 vCPUs (Intel Xeon)."]}}